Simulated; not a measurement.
{"formula": "BaSn2Bi", "space_group": "Cmcm", "property": "Bader charges", "method": {"name": "r²SCAN+rVV10, with Bader's analysis of the density", "program": "our DFT code", "known_error": "In our tests on over 100 crystals, our DFT code's and VASP's mean charges of an element differed by 0.01 e in the median, and by about 0.3 e at most, in perchlorates, where our DFT code's match a calculation with all the electrons."}, "notes": ["A Bader charge is not an oxidation state: in a salt it's usually smaller, and in an alloy it also counts how the atoms share the space.", "Our own script averages the atoms' charges, and gives any maximum of the density on a bond between two like atoms of a non-metal or metalloid to those atoms.", "Electrons between the atoms, as in an electride, count as an atom's unless the density has a maximum there.", "The values leave out spin–orbit coupling."], "values": {"mean_charges_e": {"Ba": 1.28, "Sn": -0.39, "Bi": -0.51}, "mean_basin_volumes_Å3": {"Ba": 29.8, "Sn": 34.4, "Bi": 38.9}}, "structure": {"cell": {"a": 5.425, "b": 13.043, "c": 7.77}, "sites": [["Ba", "4c", 0, 0.1283, 0.25], ["Sn", "8f", 0, 0.3956, 0.0593], ["Bi", "4c", 0, 0.8453, 0.25]], "relaxed_in": "r²SCAN+rVV10", "starting_structure": "a calculated one from the Alexandria database"}, "ground_state": {"method": "r²SCAN+rVV10", "program": "our DFT code", "energy_above_hull_meV_per_atom": 62, "magnetic_order": "none"}, "notes_on_the_results": {"notes": ["The remaining notes are on the crystal's structure and ground state.", "Another structure of this formula, one from the Materials Project in space group Cm, lies 28 meV per atom below the crystal."]}, "run_times": {"this_property": ["Our DFT code, r²SCAN+rVV10 single point with Bader charges (8 atoms, 320 k-points): 18 s on 16 vCPUs (Intel Xeon)."]}}